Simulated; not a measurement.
{"formula": "Rb2PbCl2F4", "space_group": "I4/mmm", "property": "refractive index and optical absorption", "method": {"name": "r²SCAN+rVV10 by independent particles, moved to HSE06's gap, without excitons, local fields, phonons or spin–orbit coupling", "program": "dft", "known_error": "In our tests on 54 crystals with direct gaps over 1.2 eV, it missed the refractive index measured below the gap by 3% on average, while Abbe numbers were about a quarter too high, and absorption near the edge was often only half the measured."}, "notes": ["If p, d or f levels of Pb form a band edge, spin–orbit coupling mixes them, which can brighten a weak or forbidden transition, though not one that parity forbids, and can shrink the spread between polarisations.", "The onsets rest on HSE06's gap, which is too narrow in such halides, and leave out excitons, which lower a real edge and so take back part of that error. In our tests on five, that gap lay from 1.5 eV under the measured edge of absorption to 0.3 above it.", "The remaining notes are on the crystal's structure and ground state.", "The gap of a halide in r²SCAN+rVV10 is typically 25 to 35% too narrow, by our tests."], "structure": {"cell": {"a": 7.202, "c": 9.139}, "sites": [["Rb", "4d", 0, 0.5, 0.25], ["Pb", "2a", 0, 0, 0], ["Cl", "4e", 0, 0, 0.2741], ["F", "8i", 0.2892, 0, 0]], "relaxed_in": "r²SCAN+rVV10", "starting_structure": "a calculated one, made by putting other elements into a structure from the Materials Project or the Crystallography Open Database and relaxing it with the learned potential PET-OMat"}, "values": {"refractive_index_at_long_wavelengths": 1.53, "electronic_permittivity": 2.35, "refractive_index_at_589_nm": 1.56, "refractive_index_at_589_nm_by_polarisation": {"across c": 1.51, "along c": 1.64}, "birefringence_at_long_wavelengths": 0.11, "birefringence_at_589_nm": 0.128, "abbe_number": 34, "onset_of_direct_absorption_at_1_per_μm_eV": 4.64, "onset_above_band_gap_eV": 0.24, "onset_of_direct_absorption_at_10_per_μm_eV": 5.15, "direct_absorption_at_589_nm_per_μm": 0, "efficiency_of_an_ideal_solar_cell_0.5_μm_thick_by_direct_absorption_percent": 0.0}, "ground_state": {"method": "r²SCAN+rVV10", "program": "dft", "energy_above_hull_meV_per_atom": 34, "magnetic_order": "none"}, "notes_on_the_results": {"notes": ["Every transition is moved up by 0.97 eV, which makes the least direct gap 4.46 eV, as in HSE06. The band gap in HSE06 is 4.40 eV, and without phonons nothing is absorbed between the two.", "The transition across r²SCAN+rVV10's least direct gap, at Γ, is forbidden or nearly so: its Kane energy 2|p|²/m is under 0.01 eV. The first transition at that point whose mean Kane energy is 1 eV or more lies 0.59 eV higher.", "Some polarisation reaches 1 per μm at 4.59 eV, and at 4.90 eV all of them do, a spread of 0.31 eV. By axis, it is first reached at 4.59 eV across c and 4.90 eV along c.", "Up to 11 eV, the mean ε₂, smoothed by 0.1 eV, has peaks of 2.4 at 5.7 eV, 2.3 at 7.7 eV, 0.89 at 9.3 eV and 2.5 at 10.7 eV."]}, "run_times": {"this_property": ["HSE06 single point with band energies (9 atoms, 3×3×3 k-mesh, bands at 4 k-points): 11 s on 16 vCPUs (Intel Xeon).", "r²SCAN+rVV10 single point with independent-particle optics (9 atoms, 75 k-points, 81 bands, k·p interpolation between the k-points): 53 s on 4 vCPUs (Intel Xeon).", "r²SCAN+rVV10 single point with independent-particle optics (9 atoms, 75 k-points, 1 k-point for the optics, 20 empty bands): 30 s on 4 vCPUs (Intel Xeon).", "Together these used 8.5 vCPU-minutes."]}}